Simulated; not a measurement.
{"series": "Capture at the (0/-1) level of interstitial N, in several hosts", "what_changes": "the host", "about": "These values are gathered from the members' own records, and the series may have further members that aren't given here. A pair of members is compared in the methods that have both. The methods disagree on it if two put it in opposite orders, each by more than any stated margin, and it's otherwise too close to tell if one is within that margin. Signs are counted likewise. A percentage is null where the mean size is within the margin. Agreement between methods doesn't show that they're right.", "quantities": [{"quantity": "the level above the valence band, in eV", "methods_and_checks": ["DFT, in supercells of 120 to 224 sites, with the screened hybrid HSE06, r²SCAN with 1/ε∞ of exact exchange (DD-r²SCAN), the middle-range hybrid HISS and plain r²SCAN. Each has its own band edges and its own curves, along the line between the two charges' minima. A small v is a vacancy. HSE06's levels passed their lab check, missing 55 measured ones, mostly in Si, Ge and GaN, by 0.13 eV on average (10% of the gap), while HISS's and r²SCAN's failed it. HSE06's differences within a host missed by 0.14 eV, nearly their own mean size, its only three in oxides were about 0.4 eV too shallow, and no gate oxide or silicon nitride was checked."], "members": [{"member": "N_i in zinc-blende GaAs", "note": "Its own record has further notes.", "HSE06": 0.92, "DD-r²SCAN": 0.94, "HISS": 1.15, "r²SCAN": 0.71}, {"member": "N_i in 3C-SiC", "note": "Its own record has further notes. It's outside the gap in r²SCAN.", "HSE06": 2.18, "DD-r²SCAN": 2.41, "HISS": 2.65, "r²SCAN": 1.79}, {"member": "N_i in wurtzite GaN", "HSE06": 2.6, "DD-r²SCAN": 2.87, "HISS": 3.02, "r²SCAN": 2.05}, {"member": "N_i in monoclinic ZrO₂", "note": "0 is never the stable charge. Its own record has further notes.", "HSE06": 2.49, "DD-r²SCAN": 2.9, "HISS": 3.08}, {"member": "N_i in diamond", "HSE06": 4.02, "DD-r²SCAN": 4.27, "HISS": 4.59, "r²SCAN": 3.5}, {"member": "N_i in wurtzite AlN", "note": "Its own record has further notes.", "HSE06": 2.7, "DD-r²SCAN": 3.23, "HISS": 3.21, "r²SCAN": 2.13}, {"member": "N_i in Hf₀.₅Zr₀.₅O₂ in hafnia's polar orthorhombic form, with Hf and Zr in alternate (001) planes", "note": "Its own record has further notes.", "HSE06": 2.67, "DD-r²SCAN": 3.07, "HISS": 3.31, "r²SCAN": 1.87}, {"member": "N_i in monoclinic HfO₂", "HSE06": 2.59, "DD-r²SCAN": 3.11, "HISS": 3.23, "r²SCAN": 1.85}, {"member": "N_i in cubic BN", "note": "Its own record has further notes.", "HSE06": 3.33, "DD-r²SCAN": 3.71, "HISS": 3.71, "r²SCAN": 2.79}, {"member": "N_i in α-quartz SiO₂", "note": "Its own record has further notes.", "HSE06": 4.88, "DD-r²SCAN": 6.79, "HISS": 5.63, "r²SCAN": 3.98}, {"member": "N_i in α-Al₂O₃", "note": "Its own record has further notes.", "HSE06": 3.93, "DD-r²SCAN": 5.02, "HISS": 4.53, "r²SCAN": 3.19}]}, {"quantity": "the mean of the two charges' relaxation energies, in eV", "methods_and_checks": ["DFT, in supercells of 120 to 224 sites, with the screened hybrid HSE06, r²SCAN with 1/ε∞ of exact exchange (DD-r²SCAN), the middle-range hybrid HISS and plain r²SCAN. Each has its own band edges and its own curves, along the line between the two charges' minima. A small v is a vacancy. These missed their lab check: 20 in HSE06, mostly in GaN, were too large by 0.17 eV on average (53% of their mean), as an offset and not a factor, though changes within a host were good to 28%."], "members": [{"member": "N_i in zinc-blende GaAs", "note": "Its own record has further notes."}, {"member": "N_i in 3C-SiC", "note": "Its own record has further notes. r²SCAN's rests on an extended curve.", "HSE06": 0.91, "DD-r²SCAN": 0.95, "HISS": 1.06, "r²SCAN": 0.84}, {"member": "N_i in wurtzite GaN", "HSE06": 0.72, "DD-r²SCAN": 0.74, "HISS": 0.78, "r²SCAN": 0.67}, {"member": "N_i in monoclinic ZrO₂", "note": "0 is never the stable charge. Its own record has further notes.", "HSE06": 1.52, "DD-r²SCAN": 1.56, "HISS": 1.66, "r²SCAN": 1.35}, {"member": "N_i in diamond", "HSE06": 0.06, "DD-r²SCAN": 0.06, "HISS": 0.06, "r²SCAN": 0.06}, {"member": "N_i in wurtzite AlN", "note": "Its own record has further notes.", "HSE06": 1.27, "DD-r²SCAN": 1.35, "HISS": 1.39}, {"member": "N_i in Hf₀.₅Zr₀.₅O₂ in hafnia's polar orthorhombic form, with Hf and Zr in alternate (001) planes", "note": "Its own record has further notes.", "HSE06": 1.71, "DD-r²SCAN": 1.77, "HISS": 1.87, "r²SCAN": 1.56}, {"member": "N_i in monoclinic HfO₂", "HSE06": 1.66, "DD-r²SCAN": 1.74, "HISS": 1.82, "r²SCAN": 1.52}, {"member": "N_i in cubic BN", "note": "Its own record has further notes.", "DD-r²SCAN": 0.69, "HISS": 0.72, "r²SCAN": 0.67}, {"member": "N_i in α-quartz SiO₂", "note": "Its own record has further notes.", "HSE06": 2.28, "DD-r²SCAN": 2.42, "HISS": 2.38, "r²SCAN": 2.18}, {"member": "N_i in α-Al₂O₃", "note": "Its own record has further notes.", "HSE06": 1.62, "DD-r²SCAN": 1.74, "HISS": 1.74, "r²SCAN": 1.54}]}, {"quantity": "the classical barrier to capturing an electron, in eV, where the level is in the gap and the curves give one under 2.5", "methods_and_checks": ["DFT, in supercells of 120 to 224 sites, with the screened hybrid HSE06, r²SCAN with 1/ε∞ of exact exchange (DD-r²SCAN), the middle-range hybrid HISS and plain r²SCAN. Each has its own band edges and its own curves, along the line between the two charges' minima. A small v is a vacancy. These missed their lab check: half of 16 in HSE06 were 0.12 to 2.3 eV where the measured activation energy is under 0.09, so a high one doesn't show that the real capture is slow."], "members": [{"member": "N_i in zinc-blende GaAs", "note": "Its own record has further notes. HISS's rests on an extended curve.", "HSE06": 0.0, "DD-r²SCAN": 0.0, "HISS": 0.07, "r²SCAN": 0.03}, {"member": "N_i in 3C-SiC", "note": "Its own record has further notes."}, {"member": "N_i in wurtzite GaN", "HSE06": 0.0, "DD-r²SCAN": 0.0, "HISS": 0.02, "r²SCAN": 0.05}, {"member": "N_i in monoclinic ZrO₂", "note": "0 is never the stable charge. Its own record has further notes."}, {"member": "N_i in diamond", "note": "HSE06's is over 2.5."}, {"member": "N_i in wurtzite AlN", "note": "Its own record has further notes. HSE06's is not found, as the level stops moving."}, {"member": "N_i in Hf₀.₅Zr₀.₅O₂ in hafnia's polar orthorhombic form, with Hf and Zr in alternate (001) planes", "note": "Its own record has further notes. HSE06's is not found, as the level stops moving."}, {"member": "N_i in monoclinic HfO₂"}, {"member": "N_i in cubic BN", "note": "Its own record has further notes."}, {"member": "N_i in α-quartz SiO₂", "note": "Its own record has further notes."}, {"member": "N_i in α-Al₂O₃", "note": "Its own record has further notes."}]}, {"quantity": "the classical barrier to capturing a hole, in eV, where the level is in the gap and the curves give one under 2.5", "methods_and_checks": ["DFT, in supercells of 120 to 224 sites, with the screened hybrid HSE06, r²SCAN with 1/ε∞ of exact exchange (DD-r²SCAN), the middle-range hybrid HISS and plain r²SCAN. Each has its own band edges and its own curves, along the line between the two charges' minima. A small v is a vacancy. These missed their lab check: half of 16 in HSE06 were 0.12 to 2.3 eV where the measured activation energy is under 0.09, so a high one doesn't show that the real capture is slow."], "members": [{"member": "N_i in zinc-blende GaAs", "note": "Its own record has further notes. HSE06's is 0.3 to 0.8, by where the extension begins. r²SCAN's rests on an extended curve. In HSE06 the range of the hole's barrier includes an extension from a point at which two orbitals seem to mix, which tends to be too high."}, {"member": "N_i in 3C-SiC", "note": "Its own record has further notes. HSE06's is 0.7 to 1.2, by where the extension begins."}, {"member": "N_i in wurtzite GaN"}, {"member": "N_i in monoclinic ZrO₂", "note": "0 is never the stable charge. Its own record has further notes. DD-r²SCAN's and r²SCAN's rest on an extended curve.", "r²SCAN": 0.06}, {"member": "N_i in diamond", "note": "HSE06's is over 2.5."}, {"member": "N_i in wurtzite AlN", "note": "Its own record has further notes. DD-r²SCAN's rests on an extended curve."}, {"member": "N_i in Hf₀.₅Zr₀.₅O₂ in hafnia's polar orthorhombic form, with Hf and Zr in alternate (001) planes", "note": "Its own record has further notes. r²SCAN's rests on an extended curve.", "r²SCAN": 0.04}, {"member": "N_i in monoclinic HfO₂", "note": "r²SCAN's rests on an extended curve.", "r²SCAN": 0.08}, {"member": "N_i in cubic BN", "note": "Its own record has further notes. HSE06's is over 2.5. r²SCAN's rests on an extended curve."}, {"member": "N_i in α-quartz SiO₂", "note": "Its own record has further notes."}, {"member": "N_i in α-Al₂O₃", "note": "Its own record has further notes. DD-r²SCAN's and HISS's rest on an extended curve."}]}]}